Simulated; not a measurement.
{"formula": "Sr5Bi2Te2S6", "space_group": "P-3m1", "property": "band gap under pressure", "method": {"name": "r²SCAN+rVV10, from cells of slightly less and more volume with the shape and atoms relaxed, at 0 K", "program": "dft", "known_error": "In our tests of r²SCAN on nine mostly stiff crystals without moments, the gap's dE/d ln V was on average 1.0 eV from the measured one and its dE/dP 7 meV per GPa, though a soft crystal's error per GPa can be many times that."}, "notes": ["Its molecules, chains or layers are only weakly bound to one another, so the modulus, and any slope per GPa, is rough.", "The remaining notes are on the crystal's structure and ground state.", "The ground state's two gaps alone don't show whether spin–orbit coupling has inverted the bands.", "Without spin–orbit coupling, the gap in r²SCAN+rVV10 of a compound of Pb, Bi or Po can be far wider than the real one, as it is in PbTe and Bi₂Te₃.", "With spin–orbit coupling a gap in r²SCAN+rVV10 is usually too narrow, unless the bands are inverted, so it needn't be nearer the real one than the gap without."], "caution": "Some of these results are doubtful; see the notes after them.", "values": {"gap_slope_with_pressure_meV_per_GPa": null, "gap_slope_with_log_volume_eV": null, "least_direct_gap_slope_with_log_volume_eV": null, "hydrostatic_bulk_modulus_GPa": 39.5}, "structure": {"cell": {"a": 4.259, "c": 27.577}, "sites": [["Sr", "1a", 0, 0, 0], ["Sr", "2d", "1/3", "2/3", 0.1258], ["Sr", "2d", "1/3", "2/3", 0.7483], ["Bi", "2c", 0, 0, 0.3782], ["Te", "2d", "1/3", "2/3", 0.5577], ["S", "2c", 0, 0, 0.1887], ["S", "2d", "1/3", "2/3", 0.3132], ["S", "2d", "1/3", "2/3", 0.9371]], "relaxed_in": "r²SCAN+rVV10", "starting_structure": "a calculated one, made by putting other elements into a structure from the Materials Project or the Crystallography Open Database and relaxing it with the learned potential PET-OMat"}, "ground_state": {"method": "r²SCAN+rVV10", "program": "dft", "energy_above_hull_meV_per_atom": 9, "band_gap_eV": 1.36, "band_gap_with_spin_orbit_eV": 0.47, "magnetic_order": "none"}, "notes_on_the_results": {"notes": ["With 2% less and more volume (steps of 0.02 in ln V), and the shape and atoms relaxed, the pressure changes by +0.88 and −0.70 GPa, which is a bulk modulus of 39.5 GPa. Each 1% of volume changes a by 0.24% and c by 0.52%.", "The r²SCAN+rVV10 gap changes by −79 meV when squeezed and by +94 meV when stretched. Those make no single slope. The squeezed side alone gives a dE/d ln V of 3.97 eV and the stretched side 4.70, and neither counts as a result.", "The least direct gap changes by −79 meV when squeezed and by +94 meV when stretched. Those make no single slope. The squeezed side alone gives a dE/d ln V of 3.97 eV and the stretched side 4.70, and neither counts as a result.", "Spin–orbit coupling more than halves the gap in r²SCAN+rVV10, so these values, which leave it out, may be far off."]}, "run_times": {"this_property": ["r²SCAN+rVV10 relaxation in a fixed cell, 7 runs (15 atoms, 144 k-points): from 10 s (1 step) to 19 s (4 steps) on 16 vCPUs (AMD EPYC), summing to 1.8 min.", "r²SCAN+rVV10 single point with band energies, 3 runs (15 atoms, 27 k-points, bands at 26 k-points): 8 to 10 s each on 16 vCPUs (AMD EPYC), summing to 27 s.", "Together these used 35 vCPU-minutes."]}}